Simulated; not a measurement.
{"formula": "Sr2CuO2Cl2", "space_group": "I4/mmm", "property": "the electronic and static permittivities, Born charges and optical vibrations at Γ", "method": {"name": "the dielectric response, starting from the crystal as relaxed in r²SCAN+U (U = 3 eV on Cu)", "program": "our DFT code", "run_in": "r²SCAN+U, with HSE06's ε∞", "as_run": ["Our DFT code calculated the vibrations at Γ and the Born charges in r²SCAN+U, from the forces and the Berry phases with atoms moved, for the relaxed crystal, in its magnetic order and averaged over that order's domains. Perturbation theory here doesn't take that functional with spin, so the electronic permittivity is HSE06's, on the same structure. In our tests HSE06's electronic permittivity was 5% below the measured one in MnO, and 7 to 25% below PBEsol+U's in four oxides."], "by_quantity": ["birefringence: HSE06, on the structure from r²SCAN+U, of the electrons alone, at long wavelengths; in size", "electronic permittivity: HSE06, on the structure from r²SCAN+U", "refractive index: HSE06, on the structure from r²SCAN+U, of the electrons alone, at long wavelengths"], "in_general": "Perturbation theory gives the electronic permittivity and, except in most magnets, the Born charges. Where it can't take the ground state's functional, another stands in. Harmonic vibrations give the ions' part. Against measurements, r²SCAN's electronic permittivity was typically 5% off (HSE06's 2%), at worst 31% high or 66% low, and the top frequency 3%. Across 120 crystals, r²SCAN's static permittivity was typically 4% off below 20, and 21% above. Our DFT code gives the electrons' response and force constants. A repeat uses VASP. Our own scripts take slopes where runs give only forces or Berry phases, impose symmetry and sum rules, find the modes, and apply Gonze and Lee's formulas."}, "notes": ["Our DFT code calculated the vibrations at Γ and the Born charges in r²SCAN+U, from the forces and the Berry phases with atoms moved, for the relaxed crystal, in its magnetic order and averaged over that order's domains. Perturbation theory here doesn't take that functional with spin, so the electronic permittivity is HSE06's, on the same structure. In our tests HSE06's electronic permittivity was 5% below the measured one in MnO, and 7 to 25% below PBEsol+U's in four oxides."], "values": {"electronic_permittivity": "3.74 (in HSE06, on the structure from r²SCAN+U)", "static_permittivity": 9.6, "refractive_index": "1.933 (in HSE06, on the structure from r²SCAN+U)", "birefringence": "0.142 (in HSE06, on the structure from r²SCAN+U)", "lowest_optical_vibration_at_Γ_in_cm⁻¹": "96 (in r²SCAN+U)", "highest_vibration_at_Γ_without_the_longitudinal_shift_in_cm⁻¹": "511 (in r²SCAN+U)", "highest_vibration_at_Γ_with_the_longitudinal_shift_in_cm⁻¹": 574}, "structure": {"cell": {"a": 3.97, "c": 15.723}, "sites": [["Sr", "4e", 0, 0, 0.3933], ["Cu", "2a", 0, 0, 0], ["O", "4c", 0, 0.5, 0], ["Cl", "4e", 0, 0, 0.1821]], "relaxed_in": "r²SCAN+U (U = 3 eV on Cu)", "starting_structure": "a measured one from the Crystallography Open Database"}, "notes_on_the_results": {"notes": ["Electronic permittivity ε∞, with the ions held: 3.92 in the plane of a and b and 3.38 along c, with a mean of 3.74. Well below the gap and above the vibrations, the mean gives a refractive index of 1.933, and the birefringence is 0.142, with the lower index for a field along c.", "Born charges in e, as means over directions: Sr +2.45, Cu +2.07 (principal values +1.09, +2.55 and +2.55), O −2.20 (principal values −3.10, −1.89 and −1.60), Cl −1.29.", "Static permittivity, with the ions free and the cell held: 9.40 in the plane of a and b and 10.1 along c, with a mean of 9.65. Of the 5.91 that the ions add to the mean, 1.88 comes from the vibration at 137 cm⁻¹ (kinetic energy 62% Cl and 36% Sr), 1.78 from that at 171 cm⁻¹ (48% Sr, 27% Cu and 18% Cl) and 1.06 from that at 333 cm⁻¹ (84% O and 15% Cu). The polar vibrations' mean frequency, weighted by what each adds and taken over inverse squares, is 174 cm⁻¹.", "Optical vibrations at Γ, without the longitudinal shift, in cm⁻¹: 96 (×2), 137*, 137* (×2), 147*, 162, 171* (×2), 178 (×2), 223, 245, 333* (×2), 366*, 511* (×2). Those marked * are infrared-active. The lowest one's kinetic energy is 82% Sr and 18% Cl, and the highest one's 91% O. With the field that a long polar wave brings, the highest frequency in any direction is 574 cm⁻¹, and that vibration's kinetic energy is 86% O and 12% Cu.", "For comparison, the crystal was relaxed again and calculated wholly in PBEsol, with a U of 7 eV on Cu. Its volume there is 2.7% smaller. That gives a mean electronic permittivity of 5.16 and a static one of 11.5, with the lowest vibration at 94 cm⁻¹."]}, "run_times": {"this_calculation": ["Our DFT code, r²SCAN+U finite-difference Γ-point phonons with their ground state (14 atoms, 75 k-points, spin-polarised): 8.1 min on 16 vCPUs (AMD EPYC).", "Our DFT code, r²SCAN+U single point with Berry-phase polarisation, 6 runs (14 atoms, 5×5×5 k-mesh, spin-polarised): 83 s to 1.8 min each on 4 vCPUs (AMD EPYC), summing to 9.8 min.", "Our DFT code, r²SCAN+U single point with Berry-phase polarisation, 5 runs (14 atoms, 5×5×5 k-mesh, spin-polarised): 65 s to 1.8 min each on 16 vCPUs, summing to 7.0 min.", "Our DFT code, HSE06 single point (14 atoms, 24 k-points, spin-polarised): 62 s on 16 vCPUs (AMD EPYC).", "Our DFT code, HSE06 DFPT permittivity and Born charges with their ground state (14 atoms, 24 k-points, spin-polarised): 6.7 min on 32 vCPUs (Intel Xeon).", "Our DFT code, PBEsol+U single point, 6 runs (14 atoms, spin-polarised): from 5 s (24 k-points, light settings) to 14 s (200 k-points) on 4 vCPUs (AMD EPYC), summing to 57 s.", "Our DFT code, PBEsol+U search for the lowest filling of the orbitals, 2 runs (14 atoms, 15 k-points, spin-polarised, light settings): 5 s each on 4 vCPUs (AMD EPYC).", "Our DFT code, PBEsol+U relaxation (14 atoms, 72 k-points, spin-polarised, 5 steps): 12 s on 16 vCPUs (AMD EPYC).", "Our DFT code, PBEsol+U single point with band energies, 3 runs (14 atoms, 200 k-points, spin-polarised): from 8 s (bands at 57 k-points) to 22 s (bands at 106 k-points) on 16 vCPUs (AMD EPYC), summing to 39 s.", "Our DFT code, PBEsol+U DFPT Γ-point phonons, permittivity and Born charges with their ground state (14 atoms, 75 k-points, 672-point k-mesh for the field's response in a reduced basis, spin-polarised): 5.2 min on 16 vCPUs (AMD EPYC).", "Together these used 10 vCPU-hours."]}}